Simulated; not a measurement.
{"formula": "PtAs2", "space_group": "Pa-3", "property": "Bader charges", "method": {"name": "r²SCAN, with Bader's analysis of the density", "program": "our DFT code", "known_error": "In our tests on over 100 crystals, our DFT code's and VASP's mean charges of an element differed by 0.01 e in the median, and by about 0.3 e at most, in perchlorates, where our DFT code's match a calculation with all the electrons."}, "notes": ["A Bader charge is not an oxidation state: in a salt it's usually smaller, and in an alloy it also counts how the atoms share the space.", "Our own script averages the atoms' charges, and gives any maximum of the density on a bond between two like atoms of a non-metal or metalloid to those atoms.", "The values leave out spin–orbit coupling."], "caution": "The crystal's structure or ground state is in some doubt; see the notes after the results.", "values": {"mean_charges_e": {"Pt": -0.34, "As": 0.17}, "mean_basin_volumes_Å3": {"Pt": 19.3, "As": 17.5}}, "structure": {"cell": {"a": 6.009}, "sites": [["Pt", "4a", 0, 0, 0], ["As", "8c", 0.384, 0.384, 0.384]], "relaxed_in": "r²SCAN", "starting_structure": "a measured one from the Crystallography Open Database"}, "ground_state": {"method": "r²SCAN", "program": "our DFT code", "energy_above_hull_meV_per_atom": 0, "magnetic_order": "none"}, "notes_on_the_results": {"notes": ["The remaining notes are on the crystal's structure and ground state.", "In r²SCAN, a gap as narrow as this crystal's is often half the real one, or less."]}, "run_times": {"this_property": ["Our DFT code, r²SCAN single point with Bader charges (12 atoms, 250 k-points): 16 s on 4 vCPUs (AMD EPYC)."]}}